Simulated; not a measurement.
{"title": "Infrared bands before and after a step. Inhibitor's displacement, on α-cristobalite SiO₂(101) with 4.9 single silanols per nm²: first SiMe₃(NMe₂) binds at O–H and loses NMe₂ as HNMe₂; and in this step Sn(NMe₂)₄ displaces the grafted silyl group, which leaves with NMe₂", "sort": "inhibitor's displacement", "process": "Steps of this sort occur in area-selective deposition. These molecules and this surface are one of many combinations that were calculated for comparison, and need not be a working process.", "equation": "O–SiMe₃* + Sn(NMe₂)₄ → O–Sn(NMe₂)₃* + SiMe₃(NMe₂)", "notation": "A star marks what is bound to the surface. The atoms before a grafted atom count the surface's hydrogens that its ligands have taken, and it may be bonded to more. Me is methyl and NMe₂ is dimethylamido.", "surface": "α-cristobalite SiO₂(101) with 4.9 single silanols per nm², carrying the product of O–H* + SiMe₃(NMe₂) → O–SiMe₃* + HNMe₂. Its Si atom is bonded to one O of the face's own", "molecules": ["SiMe₃(NMe₂), (dimethylamino)trimethylsilane (DMATMS)", "Sn(NMe₂)₄, tetrakis(dimethylamido)tin (TDMASn)"], "series": [{"series": "on α-cristobalite SiO₂(101) with 4.9 single silanols per nm²: first SiMe₃(NMe₂) binds at O–H and loses NMe₂ as HNMe₂; and in this step M(NMe₂)₄ displaces the grafted silyl group, which leaves with NMe₂", "what_changes": "the central atom M", "here": "Sn"}], "method": {"structures": "The slab was cut from the bulk crystal, with two sheets of tetrahedra. Its lowest layers are held at the bulk's places, and their cut bonds are capped with H. Its top was annealed with the learned potential PET-MAD-S 1.6, and r²SCAN+rVV10 then chose among several forms. The cell has r²SCAN+rVV10's own lattice constants. A learned potential (or in a few steps a rule) proposed the step's product, and r²SCAN+rVV10 in our DFT code relaxed it and the surface before the step. Lower forms may exist. The periodic cell is 12.86 by 12.86 Å at 99°, with about 10 Å of vacuum along z. For this record each method relaxed all but the 40 held atoms again, in that same cell, by our quasi-Newton optimiser on VASP's forces, to 0.015 eV/Å unless a doubt says otherwise.", "dft": "Plane-wave PAW DFT in VASP 6.6.1, with a cutoff of 520 eV, the Γ point alone, Gaussian smearing of 0.01 eV, a dipole correction, and no spin unless a note says so. A value is r²SCAN+rVV10's unless it names another method.", "vibrations": "Each method's force constants are from central differences of its forces, at ±0.03 Å, or ±0.015 Å for an H on C, N, O, F or another H. Only the atoms whose positions are listed move: the added and the reacting groups, some other groups whose bond to H the step stretches, shortens or turns, and some of the atoms that hold them. The others are held in place, and atoms that a translation of the slab relates share their constants.", "bands": "A band gathers nearby modes with one assignment, and gives their summed intensity and their mean wavenumber, weighted by the intensities of r²SCAN+rVV10's modes. Another method's modes, and those with every moving H replaced by D, are matched by overlap, and left out where that is poor. Modes under 300 cm⁻¹ aren't given, nor the slab's own, nor most that are dark because like groups move out of phase. A band's coupling is the kinetic energy that the held neighbours would have as free masses, as a share of its own. It's stated from 4%, where the band is less sure, and the band is left out from 8%, or from 30% for a ligand's own motion. Some that are given still lie among the slab's own phonons, and would mix with them.", "assignments": "Our code makes the assignments, by each bond's share of the potential energy and the bends' kinetic energies. Shares are rough for bends, and for bonds in a ring or a bridge, so a name with a share under half is unsure too. “On” lists a group's bonded neighbours, and a dash says nothing of a bond's order. Symmetric and antisymmetric compare a bridge's bonds to like atoms, and otherwise the like bonds of the atom that is named first. A skeletal bend changes the directions of the named atom's bonds to heavy atoms. Its share is scaled down above 1100 cm⁻¹, where such motion is mostly recoil. A group is called hydrogen-bonded if its H points towards a C, N, O or F within 2.2 Å, and weakly so within 2.6 Å. Those limits are 2.3 and 2.9 Å for a heavier chalcogen or halogen, and 1.8 and 2.05 Å for a hydride. A force constant is the Cartesian one between the bond's two atoms, along the bond, and not a valence one.", "intensities": "An intensity is the usual double-harmonic one, per mole of cells, for only the named directions of the field. The normal one is from the slope of the whole cell's dipole, so it includes the slab's screening, and is that for a field in the vacuum. That slope is found from the forces in fields of ±0.1 V/Å in PBEsol, and otherwise from the displacements. The in-plane one sums both directions, from PBEsol's Born charges by perturbation theory, with no dipole correction. These are rough on so few k-points, and what their sum misses zero by is taken off the slab's own heavy atoms. ", "anharmonicity": "“With anharmonicity” is an estimate for stretches of H, which takes each bond as a Morse oscillator whose exponent is from DFT's forces at ±0.06 Å, with one exponent for all of a carbon's H. It's rough for hydrogen-bonded groups."}, "known_errors": ["Against 27 measured bands of groups on oxides and nitrides, mostly as powders or films, r²SCAN+rVV10's wavenumbers (with anharmonicity for stretches of H, and otherwise harmonic) are a median 1.5% off, or 27 cm⁻¹, with 11 too high. 25 are within 6%, and the worst is 9% off. Of 24 differences of 20 cm⁻¹ or more between like bands, 19 have the right sign, and their median error is 60%. 2 more measured bands couldn't be matched with a calculated one. 1 hadn't finished, and couldn't turn the verdict. That missed our marks, which were a median of 2.5%, nine in ten within 6%, four signs in five, and differences to 50%.", "Intensities weren't checked on surfaces. In 21 measured bands of 8 small gases, r²SCAN+rVV10's are a median 18% off, and lie between 0.7 and 1.6 times the measured ones, which are themselves unsure by 10 to 20%.", "The former's intensities of over 10 km/mol changed by a median of under 1% (at most 87%).", "The former's intensities of over 10 km/mol changed by a median 3% (at most 25%).", "Wavenumbers are unscaled, and are for this one structure at rest, with its periodic images moving in phase. Overtones, Fermi resonances, line widths, temperature, other conformers and sites, and coupling to groups that are held are all left out."], "before_the_step": {"moving_atoms": "Si₆C₃H₁₃O₅", "modes_given": "39 of 81", "bands": [{"assignment": "O–H stretch of OH on Si", "at": "O105", "modes": 1, "harmonic_per_cm": {"r²SCAN+rVV10": 3783, "rev-vdW-DF2": 3653, "PBEsol": 3652}, "with_anharmonicity_per_cm": 3595, "harmonic_with_D_per_cm": 2755, "bond_Å": {"r²SCAN+rVV10": 0.963, "rev-vdW-DF2": 0.974, "PBEsol": 0.975}, "force_constant_eV_per_Å2": 48.9}, {"assignment": "O–H stretch of weakly hydrogen-bonded OH on Si", "at": "O104", "modes": 1, "harmonic_per_cm": {"r²SCAN+rVV10": 3760, "rev-vdW-DF2": 3619, "PBEsol": 3602}, "with_anharmonicity_per_cm": 3566, "harmonic_with_D_per_cm": 2739, "normal_intensity_km_per_mol": {"r²SCAN+rVV10": 1.1, "rev-vdW-DF2": 0.7, "PBEsol": 0.3}, "bond_Å": {"r²SCAN+rVV10": 0.964, "rev-vdW-DF2": 0.976, "PBEsol": 0.978}, "force_constant_eV_per_Å2": 48.9, "hydrogen_bond": "2.42 Å from H to O"}, {"assignment": "O–H stretch of weakly hydrogen-bonded OH on Si", "at": "O97 O100", "modes": 2, "harmonic_per_cm": {"r²SCAN+rVV10": 3696, "rev-vdW-DF2": 3538, "PBEsol": 3497}, "with_anharmonicity_per_cm": 3498, "harmonic_with_D_per_cm": 2691, "bond_Å": {"r²SCAN+rVV10": 0.968, "rev-vdW-DF2": 0.981, "PBEsol": 0.984}, "force_constant_eV_per_Å2": 47.1, "hydrogen_bond": "2.32 Å from H to O"}, {"assignment": "antisymmetric C–H stretch of CH₃ on Si", "at": "C113 C117 C121", "modes": 6, "harmonic_per_cm": {"r²SCAN+rVV10": 3094, "rev-vdW-DF2": 3010, "PBEsol": 3036}, "range_per_cm": [3089, 3098], "by_field_per_cm": {"normal": 3097, "in_plane": 3091}, "with_anharmonicity_per_cm": 2968, "harmonic_with_D_per_cm": 2288, "normal_intensity_km_per_mol": {"r²SCAN+rVV10": 17, "rev-vdW-DF2": 14, "PBEsol": 7.8}, "in_plane_intensity_km_per_mol": {"PBEsol": 15}, "bond_Å": {"r²SCAN+rVV10": 1.095, "rev-vdW-DF2": 1.103, "PBEsol": 1.104}, "force_constant_eV_per_Å2": 30.0}, {"assignment": "symmetric C–H stretch of CH₃ on Si", "at": "C113 C117 C121", "modes": 3, "harmonic_per_cm": {"r²SCAN+rVV10": 3008, "rev-vdW-DF2": 2931, "PBEsol": 2945}, "with_anharmonicity_per_cm": 2882, "harmonic_with_D_per_cm": 2162, "normal_intensity_km_per_mol": {"r²SCAN+rVV10": 2.1, "rev-vdW-DF2": 2.5, "PBEsol": 1.6}, "in_plane_intensity_km_per_mol": {"PBEsol": 7.0}, "bond_Å": {"r²SCAN+rVV10": 1.095, "rev-vdW-DF2": 1.103, "PBEsol": 1.104}, "force_constant_eV_per_Å2": 30.0}, {"assignment": "antisymmetric deformation of CH₃ on Si", "at": "C113 C117 C121", "modes": 6, "harmonic_per_cm": {"r²SCAN+rVV10": 1456, "rev-vdW-DF2": 1414, "PBEsol": 1389}, "range_per_cm": [1434, 1465], "by_field_per_cm": {"normal": 1460, "in_plane": 1449}, "harmonic_with_D_per_cm": 1049, "normal_intensity_km_per_mol": {"r²SCAN+rVV10": 9.5, "rev-vdW-DF2": 9.2, "PBEsol": 11}, "in_plane_intensity_km_per_mol": {"PBEsol": 6.3}}, {"assignment": "umbrella of CH₃ on Si", "at": "C113 C117 C121", "modes": 3, "harmonic_per_cm": {"r²SCAN+rVV10": 1272, "rev-vdW-DF2": 1243, "PBEsol": 1216}, "range_per_cm": [1268, 1279], "harmonic_with_D_per_cm": 1013, "in_plane_intensity_km_per_mol": {"PBEsol": 99}}, {"assignment": "antisymmetric Si–O stretch of O on two Si", "at": "O98", "modes": 1, "harmonic_per_cm": {"r²SCAN+rVV10": 1085, "rev-vdW-DF2": 1042, "PBEsol": 1056}, "harmonic_with_D_per_cm": 1085, "bond_Å": {"r²SCAN+rVV10": 1.626, "rev-vdW-DF2": 1.64, "PBEsol": 1.637}, "force_constant_eV_per_Å2": 25.6}, {"assignment": "bend of OH on Si", "at": "O97 O100", "share_percent": 54, "mixed_with": "Si–O stretch of OH on Si (27%); motion of the slab's own bonds (18%)", "modes": 2, "harmonic_per_cm": {"r²SCAN+rVV10": 975, "rev-vdW-DF2": 960, "PBEsol": 971}, "range_per_cm": [973, 980]}, {"assignment": "Si–O stretch of OH on Si", "at": "O97 O100 O104 O105", "share_percent": 54, "mixed_with": "bend of OH on Si (24%); motion of the slab's own bonds (19%)", "modes": 5, "harmonic_per_cm": {"r²SCAN+rVV10": 925, "rev-vdW-DF2": 899, "PBEsol": 907}, "range_per_cm": [892, 983], "by_field_per_cm": {"normal": 917, "in_plane": 931}, "harmonic_with_D_per_cm": 900, "bond_Å": {"r²SCAN+rVV10": 1.63, "rev-vdW-DF2": 1.644, "PBEsol": 1.641}, "force_constant_eV_per_Å2": 26.3}, {"assignment": "bend of OH on Si", "at": "O104", "share_percent": 39, "mixed_with": "Si–O stretch of OH on Si (37%); motion of the slab's own bonds (16%)", "modes": 1, "harmonic_per_cm": {"r²SCAN+rVV10": 886, "rev-vdW-DF2": 865, "PBEsol": 874}, "normal_intensity_km_per_mol": {"r²SCAN+rVV10": 1.8, "rev-vdW-DF2": 0.3, "PBEsol": 5.1}}, {"assignment": "rock of CH₃ on Si", "at": "C113 C117 C121", "share_percent": 68, "modes": 3, "harmonic_per_cm": {"r²SCAN+rVV10": 857, "rev-vdW-DF2": 839, "PBEsol": 831}, "range_per_cm": [852, 875], "by_field_per_cm": {"normal": 874, "in_plane": 856}}, {"assignment": "rock of CH₃ on Si", "at": "C113 C117 C121", "share_percent": 58, "mixed_with": "antisymmetric Si–C stretch of CH₃ on Si (27%)", "modes": 2, "harmonic_per_cm": {"r²SCAN+rVV10": 763, "rev-vdW-DF2": 748, "PBEsol": 740}, "range_per_cm": [758, 768], "harmonic_with_D_per_cm": 621, "normal_intensity_km_per_mol": {"r²SCAN+rVV10": 0.2, "rev-vdW-DF2": 0.3, "PBEsol": 0.2}}, {"assignment": "rock of CH₃ on Si", "at": "C113 C117 C121", "share_percent": 70, "mixed_with": "antisymmetric Si–C stretch of CH₃ on Si (22%)", "modes": 2, "harmonic_per_cm": {"r²SCAN+rVV10": 676, "rev-vdW-DF2": 670, "PBEsol": 651}, "range_per_cm": [665, 694], "harmonic_with_D_per_cm": 518, "normal_intensity_km_per_mol": {"r²SCAN+rVV10": 0.5, "rev-vdW-DF2": 0.6, "PBEsol": 0.2}}, {"assignment": "symmetric Si–C stretch of CH₃ on Si", "at": "C113 C117 C121", "share_percent": 72, "mixed_with": "symmetric Si–O stretch of O on two Si (16%)", "coupling_percent": 10, "modes": 1, "harmonic_per_cm": {"r²SCAN+rVV10": 600, "rev-vdW-DF2": 579, "PBEsol": 586}, "harmonic_with_D_per_cm": 545, "bond_Å": {"r²SCAN+rVV10": 1.86, "rev-vdW-DF2": 1.871, "PBEsol": 1.864}, "force_constant_eV_per_Å2": 15.3}], "strongest_left_out_for_their_coupling": ["antisymmetric Si–C stretch of CH₃ on Si", "torsion of OH on Si", "Si–C stretch of CH₃ on Si", "skeletal bend at Si on three C and O"], "agreement": "rev-vdW-DF2's wavenumbers lie a mean 2.7% below r²SCAN+rVV10's, and it agrees on the order of 22 of 22 pairs of bands 20 to 200 cm⁻¹ apart. PBEsol's wavenumbers lie a mean 3.0% below r²SCAN+rVV10's, and it agrees on the order of 22 of 22 pairs of bands 20 to 200 cm⁻¹ apart."}, "after_the_step": {"moving_atoms": "SnSi₅C₆H₂₂N₃O₅", "modes_given": "73 of 126", "bands": [{"assignment": "O–H stretch of weakly hydrogen-bonded OH on Si", "at": "O97", "modes": 1, "harmonic_per_cm": {"r²SCAN+rVV10": 3702, "rev-vdW-DF2": 3541, "PBEsol": 3498}, "with_anharmonicity_per_cm": 3504, "harmonic_with_D_per_cm": 2697, "bond_Å": {"r²SCAN+rVV10": 0.968, "rev-vdW-DF2": 0.98, "PBEsol": 0.984}, "force_constant_eV_per_Å2": 47.2, "hydrogen_bond": "2.30 Å from H to O"}, {"assignment": "O–H stretch of hydrogen-bonded OH on Si", "at": "O100", "modes": 1, "harmonic_per_cm": {"r²SCAN+rVV10": 3599, "rev-vdW-DF2": 3410, "PBEsol": 3308}, "with_anharmonicity_per_cm": 3387, "harmonic_with_D_per_cm": 2622, "bond_Å": {"r²SCAN+rVV10": 0.973, "rev-vdW-DF2": 0.988, "PBEsol": 0.994}, "force_constant_eV_per_Å2": 44.9, "hydrogen_bond": "2.11 Å from H to O"}, {"assignment": "O–H stretch of hydrogen-bonded OH on Si", "at": "O104", "modes": 1, "harmonic_per_cm": {"r²SCAN+rVV10": 3216, "rev-vdW-DF2": 3078, "PBEsol": 2834}, "with_anharmonicity_per_cm": 2924, "harmonic_with_D_per_cm": 2352, "bond_Å": {"r²SCAN+rVV10": 0.989, "rev-vdW-DF2": 1.002, "PBEsol": 1.017}, "force_constant_eV_per_Å2": 36.9, "hydrogen_bond": "1.86 Å from H to N"}, {"assignment": "antisymmetric C–H stretch of CH₃ on N", "at": "C135 C137 C144 C146 C153", "modes": 5, "harmonic_per_cm": {"r²SCAN+rVV10": 3105, "rev-vdW-DF2": 3022, "PBEsol": 3026}, "range_per_cm": [3096, 3115], "with_anharmonicity_per_cm": 2973, "harmonic_with_D_per_cm": 2300, "normal_intensity_km_per_mol": {"r²SCAN+rVV10": 6.0, "rev-vdW-DF2": 6.5, "PBEsol": 8.8}, "in_plane_intensity_km_per_mol": {"PBEsol": 34}, "bond_Å": {"r²SCAN+rVV10": 1.092, "rev-vdW-DF2": 1.101, "PBEsol": 1.103}, "force_constant_eV_per_Å2": 30.1}, {"assignment": "antisymmetric C–H stretch of CH₃ on N", "at": "C135 C137 C155", "modes": 3, "harmonic_per_cm": {"r²SCAN+rVV10": 3034, "rev-vdW-DF2": 2948, "PBEsol": 2968}, "range_per_cm": [3024, 3058], "by_field_per_cm": {"normal": 3029, "in_plane": 3035}, "with_anharmonicity_per_cm": 2905, "harmonic_with_D_per_cm": 2246, "normal_intensity_km_per_mol": {"r²SCAN+rVV10": 18, "rev-vdW-DF2": 10, "PBEsol": 8.0}, "in_plane_intensity_km_per_mol": {"PBEsol": 67}, "bond_Å": {"r²SCAN+rVV10": 1.097, "rev-vdW-DF2": 1.106, "PBEsol": 1.107}, "force_constant_eV_per_Å2": 28.8}, {"assignment": "C–H stretch of CH₃ on N", "at": "C144 C146 C153 C155", "modes": 4, "harmonic_per_cm": {"r²SCAN+rVV10": 3008, "rev-vdW-DF2": 2920, "PBEsol": 2933}, "range_per_cm": [2994, 3060], "with_anharmonicity_per_cm": 2878, "harmonic_with_D_per_cm": 2222, "normal_intensity_km_per_mol": {"r²SCAN+rVV10": 15, "rev-vdW-DF2": 15, "PBEsol": 12}, "in_plane_intensity_km_per_mol": {"PBEsol": 92}, "bond_Å": {"r²SCAN+rVV10": 1.097, "rev-vdW-DF2": 1.106, "PBEsol": 1.108}, "force_constant_eV_per_Å2": 28.7}, {"assignment": "symmetric C–H stretch of CH₃ on N", "at": "C135 C137", "modes": 2, "harmonic_per_cm": {"r²SCAN+rVV10": 2972, "rev-vdW-DF2": 2886, "PBEsol": 2897}, "range_per_cm": [2963, 2973], "with_anharmonicity_per_cm": 2814, "harmonic_with_D_per_cm": 2152, "normal_intensity_km_per_mol": {"r²SCAN+rVV10": 3.9, "rev-vdW-DF2": 26, "PBEsol": 33}, "in_plane_intensity_km_per_mol": {"PBEsol": 51}, "bond_Å": {"r²SCAN+rVV10": 1.098, "rev-vdW-DF2": 1.107, "PBEsol": 1.109}, "force_constant_eV_per_Å2": 28.2}, {"assignment": "C–H stretch of CH₃ on N", "at": "C144 C146 C153 C155", "modes": 4, "harmonic_per_cm": {"r²SCAN+rVV10": 2943, "rev-vdW-DF2": 2860, "PBEsol": 2881}, "range_per_cm": [2931, 2949], "with_anharmonicity_per_cm": 2809, "harmonic_with_D_per_cm": 2121, "normal_intensity_km_per_mol": {"r²SCAN+rVV10": 130, "rev-vdW-DF2": 110, "PBEsol": 48}, "in_plane_intensity_km_per_mol": {"PBEsol": 270}, "bond_Å": {"r²SCAN+rVV10": 1.101, "rev-vdW-DF2": 1.11, "PBEsol": 1.111}, "force_constant_eV_per_Å2": 27.4}, {"assignment": "O–H stretch of hydrogen-bonded OH on Si", "at": "O105", "modes": 1, "harmonic_per_cm": {"r²SCAN+rVV10": 2909, "rev-vdW-DF2": 2731, "PBEsol": 2510}, "with_anharmonicity_per_cm": 2589, "harmonic_with_D_per_cm": 2116, "bond_Å": {"r²SCAN+rVV10": 1.004, "rev-vdW-DF2": 1.021, "PBEsol": 1.037}, "force_constant_eV_per_Å2": 30.9, "hydrogen_bond": "1.70 Å from H to N"}, {"assignment": "antisymmetric deformation of CH₃ on N", "at": "C135 C137 C144 C146 C153 C155", "modes": 12, "harmonic_per_cm": {"r²SCAN+rVV10": 1483, "rev-vdW-DF2": 1439, "PBEsol": 1418}, "range_per_cm": [1456, 1509], "by_field_per_cm": {"normal": 1488, "in_plane": 1482}, "harmonic_with_D_per_cm": 1066, "normal_intensity_km_per_mol": {"r²SCAN+rVV10": 29, "rev-vdW-DF2": 28, "PBEsol": 37}, "in_plane_intensity_km_per_mol": {"PBEsol": 110}}, {"assignment": "umbrella of CH₃ on N", "at": "C135 C137 C144 C146 C153 C155", "modes": 6, "harmonic_per_cm": {"r²SCAN+rVV10": 1442, "rev-vdW-DF2": 1403, "PBEsol": 1379}, "range_per_cm": [1424, 1460], "harmonic_with_D_per_cm": 1082, "normal_intensity_km_per_mol": {"r²SCAN+rVV10": 2.5, "rev-vdW-DF2": 3.1, "PBEsol": 2.4}, "in_plane_intensity_km_per_mol": {"PBEsol": 14}}, {"assignment": "rock of CH₃ on N", "at": "C135 C137 C144 C146 C153 C155", "share_percent": 72, "modes": 3, "harmonic_per_cm": {"r²SCAN+rVV10": 1257, "rev-vdW-DF2": 1215, "PBEsol": 1209}, "range_per_cm": [1244, 1263], "by_field_per_cm": {"normal": 1253, "in_plane": 1261}, "harmonic_with_D_per_cm": 1137, "normal_intensity_km_per_mol": {"r²SCAN+rVV10": 5.6, "rev-vdW-DF2": 4.9, "PBEsol": 20}, "in_plane_intensity_km_per_mol": {"PBEsol": 7.0}}, {"assignment": "antisymmetric N–C stretch of CH₃ on N", "at": "C135 C137 C153 C155", "share_percent": 59, "mixed_with": "rock of CH₃ on N (16%)", "modes": 2, "harmonic_per_cm": {"r²SCAN+rVV10": 1181, "rev-vdW-DF2": 1162, "PBEsol": 1200}, "range_per_cm": [1177, 1186], "by_field_per_cm": {"normal": 1184, "in_plane": 1178}, "harmonic_with_D_per_cm": 1172, "bond_Å": {"r²SCAN+rVV10": 1.458, "rev-vdW-DF2": 1.463, "PBEsol": 1.455}, "force_constant_eV_per_Å2": 20.2}, {"assignment": "rock of CH₃ on N", "at": "C135 C137 C144 C146 C153 C155", "share_percent": 67, "mixed_with": "antisymmetric N–C stretch of CH₃ on N (14%); bend of OH on Si (6%)", "modes": 10, "harmonic_per_cm": {"r²SCAN+rVV10": 1115, "rev-vdW-DF2": 1085, "PBEsol": 1092}, "range_per_cm": [1072, 1166], "by_field_per_cm": {"normal": 1106, "in_plane": 1129}, "harmonic_with_D_per_cm": 867}, {"assignment": "Si–O stretch of O on Si and Sn", "at": "O98", "share_percent": 65, "mixed_with": "Sn–O stretch of O on Si and Sn (17%)", "modes": 1, "harmonic_per_cm": {"r²SCAN+rVV10": 1070, "rev-vdW-DF2": 1026, "PBEsol": 1041}, "harmonic_with_D_per_cm": 1073, "bond_Å": {"r²SCAN+rVV10": 1.599, "rev-vdW-DF2": 1.612, "PBEsol": 1.611}, "force_constant_eV_per_Å2": 29.0}, {"assignment": "rock of CH₃ on N", "at": "C144 C146", "share_percent": 49, "mixed_with": "antisymmetric N–C stretch of CH₃ on N (39%)", "modes": 1, "harmonic_per_cm": {"r²SCAN+rVV10": 1059, "rev-vdW-DF2": 1029, "PBEsol": 1028}, "harmonic_with_D_per_cm": 828, "in_plane_intensity_km_per_mol": {"PBEsol": 1.5}}, {"assignment": "bend of OH on Si", "at": "O100 O104", "share_percent": 70, "modes": 2, "harmonic_per_cm": {"r²SCAN+rVV10": 1026, "rev-vdW-DF2": 1023, "PBEsol": 1051}, "range_per_cm": [1023, 1044], "harmonic_with_D_per_cm": 780}, {"assignment": "bend of OH on Si", "at": "O97", "share_percent": 51, "mixed_with": "Si–O stretch of OH on Si (29%); motion of the slab's own bonds (19%)", "modes": 1, "harmonic_per_cm": {"r²SCAN+rVV10": 976, "rev-vdW-DF2": 969, "PBEsol": 984}}, {"assignment": "Si–O stretch of OH on Si", "at": "O104 O105", "share_percent": 51, "modes": 3, "harmonic_per_cm": {"r²SCAN+rVV10": 964, "rev-vdW-DF2": 941, "PBEsol": 976}, "range_per_cm": [949, 973], "harmonic_with_D_per_cm": 951, "bond_Å": {"r²SCAN+rVV10": 1.612, "rev-vdW-DF2": 1.625, "PBEsol": 1.619}, "force_constant_eV_per_Å2": 28.0}, {"assignment": "symmetric N–C stretch of CH₃ on N", "at": "C135 C137 C144 C146 C153 C155", "share_percent": 63, "modes": 3, "harmonic_per_cm": {"r²SCAN+rVV10": 939, "rev-vdW-DF2": 912, "PBEsol": 939}, "range_per_cm": [922, 954], "by_field_per_cm": {"normal": 933, "in_plane": 941}, "harmonic_with_D_per_cm": 801, "bond_Å": {"r²SCAN+rVV10": 1.462, "rev-vdW-DF2": 1.467, "PBEsol": 1.459}, "force_constant_eV_per_Å2": 19.7}, {"assignment": "Si–O stretch of OH on Si", "at": "O97 O100", "share_percent": 70, "modes": 2, "harmonic_per_cm": {"r²SCAN+rVV10": 908, "rev-vdW-DF2": 881, "PBEsol": 897}, "range_per_cm": [905, 911], "harmonic_with_D_per_cm": 918, "bond_Å": {"r²SCAN+rVV10": 1.629, "rev-vdW-DF2": 1.642, "PBEsol": 1.637}, "force_constant_eV_per_Å2": 26.3}, {"assignment": "torsion of OH on Si", "at": "O104", "modes": 1, "harmonic_per_cm": {"r²SCAN+rVV10": 780, "rev-vdW-DF2": 777, "PBEsol": 880}, "harmonic_with_D_per_cm": 560}, {"assignment": "antisymmetric Sn–N stretch of N on two C and Sn", "at": "N136 N145 N154", "share_percent": 55, "mixed_with": "skeletal bend at N on two C and Sn (20%)", "modes": 2, "harmonic_per_cm": {"r²SCAN+rVV10": 528, "rev-vdW-DF2": 503, "PBEsol": 504}, "range_per_cm": [524, 534], "by_field_per_cm": {"normal": 533, "in_plane": 528}, "harmonic_with_D_per_cm": 477, "bond_Å": {"r²SCAN+rVV10": 2.042, "rev-vdW-DF2": 2.065, "PBEsol": 2.05}, "force_constant_eV_per_Å2": 13.5}, {"assignment": "symmetric Sn–N stretch of N on two C and Sn", "at": "N136 N145", "share_percent": 45, "mixed_with": "skeletal bend at N on two C and Sn (30%)", "modes": 1, "harmonic_per_cm": {"r²SCAN+rVV10": 501, "rev-vdW-DF2": 476, "PBEsol": 476}, "harmonic_with_D_per_cm": 445, "normal_intensity_km_per_mol": {"r²SCAN+rVV10": 0.5, "rev-vdW-DF2": 0.7, "PBEsol": 1.6}, "bond_Å": {"r²SCAN+rVV10": 2.049, "rev-vdW-DF2": 2.073, "PBEsol": 2.06}, "force_constant_eV_per_Å2": 12.9}, {"assignment": "skeletal bend at N on two C and Sn", "at": "N154", "share_percent": 38, "mixed_with": "Sn–N stretch of N on two C and Sn (25%); skeletal bend at Sn on three N and O (23%)", "modes": 1, "harmonic_per_cm": {"r²SCAN+rVV10": 320, "rev-vdW-DF2": 309, "PBEsol": 301}, "harmonic_with_D_per_cm": 284, "normal_intensity_km_per_mol": {"r²SCAN+rVV10": 0.0, "rev-vdW-DF2": 0.1, "PBEsol": 0.3}, "in_plane_intensity_km_per_mol": {"PBEsol": 2.0}}], "strongest_left_out_for_their_coupling": ["skeletal bend at N on two C and Sn", "torsion of OH on Si", "Sn–O stretch of O on Si and Sn", "skeletal bend at Sn on three N and O", "Sn–N stretch of N on two C and Sn"], "agreement": "rev-vdW-DF2's wavenumbers lie a mean 3.1% below r²SCAN+rVV10's, and it agrees on the order of 59 of 59 pairs of bands 20 to 200 cm⁻¹ apart. PBEsol's wavenumbers lie a mean 2.8% below r²SCAN+rVV10's, and it agrees on the order of 55 of 59 pairs of bands 20 to 200 cm⁻¹ apart."}, "difference_spectrum": {"about": "r²SCAN+rVV10's harmonic spectrum of the moving groups alone, after the step less before, for a field along the normal, with Gaussian lines 20 cm⁻¹ wide at half height. A band that only shifts makes a loss beside a gain, though one of the two can be too low or too weak to be listed. Gases aren't included. Nor are any groups that were held, whose intensities can change by as much or more, as an adsorbate screens or turns them.", "peaks": [{"per_cm": 3783, "mostly": "O–H stretch of OH on Si"}, {"per_cm": 3695, "mostly": "O–H stretch of weakly hydrogen-bonded OH on Si"}, {"per_cm": 3216, "mostly": "O–H stretch of hydrogen-bonded OH on Si"}, {"per_cm": 3026, "gain": 17, "mostly": "antisymmetric C–H stretch of CH₃ on N"}, {"per_cm": 2946, "gain": 110, "mostly": "C–H stretch of CH₃ on N"}, {"per_cm": 2909, "mostly": "O–H stretch of hydrogen-bonded OH on Si"}, {"per_cm": 1486, "gain": 20, "mostly": "antisymmetric deformation of CH₃ on N"}, {"per_cm": 1184, "mostly": "antisymmetric N–C stretch of CH₃ on N"}, {"per_cm": 1145, "mostly": "rock of CH₃ on N"}, {"per_cm": 1110, "mostly": "rock of CH₃ on N"}, {"per_cm": 1087, "mostly": "antisymmetric Si–O stretch of O on two Si"}, {"per_cm": 1068, "mostly": "Si–O stretch of O on Si and Sn"}], "held_groups": "By PBEsol's forces in fields of ±0.1 V/Å, and with each bond as a local mode, the held bonds' stretches' summed normal intensity goes from 13 to 9 km/mol for 3 O–H."}, "run_times": ["r²SCAN+rVV10 relaxation in VASP, after a rough warm-up in PBEsol, 2 runs (124 to 139 atoms): 431 to 1,143 s each on 32 vCPUs (AMD EPYC, Intel Xeon).", "r²SCAN+rVV10 force constants and dipole derivatives by finite differences in VASP, after a rough warm-up in PBEsol, 29 runs (124 to 139 atoms): 1,273 to 9,826 s each on 32 vCPUs (AMD EPYC, Intel Xeon).", "rev-vdW-DF2 relaxation in VASP, after a rough warm-up in PBEsol, 2 runs (124 to 139 atoms): 1,620 to 1,930 s each on 16 vCPUs (AMD EPYC).", "rev-vdW-DF2 force constants and dipole derivatives by finite differences in VASP, after a rough warm-up in PBEsol, 21 runs (124 to 139 atoms): 882 to 8,188 s each on 16 vCPUs (AMD EPYC, Intel Xeon).", "PBEsol relaxation in VASP, after a rough warm-up in PBEsol, 2 runs (124 to 139 atoms): 1,413 to 1,532 s each on 16 vCPUs (AMD EPYC, Intel Xeon).", "PBEsol force constants and dipole derivatives by finite differences in VASP, after a rough warm-up in PBEsol, 21 runs (124 to 139 atoms): 412 to 4,186 s each on 16 vCPUs (AMD EPYC, Intel Xeon).", "PBEsol Born charges by perturbation theory in VASP, after a rough warm-up in PBEsol, 2 runs (124 to 139 atoms): 2,572 to 3,126 s each on 16 vCPUs (AMD EPYC, Intel Xeon).", "PBEsol forces in two fields along the normal in VASP, after a rough warm-up in PBEsol, 2 runs (124 to 139 atoms): 294 to 406 s each on 16 vCPUs (AMD EPYC)."]}